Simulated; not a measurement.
{"formula": "CuZn2AlS4", "space_group": "I-42m", "property": "orbital make-up of the electronic states", "method": {"name": "r²SCAN, with Löwdin's projections of the states", "program": "our DFT code", "known_error": "In our tests on 61 crystals, our DFT code and VASP agreed within 0.05 eV on a centre and 1 point on a share nine times in ten, but another choice of orbitals often changes a share by 10 to 60% of itself, and typically moves a centre by 0.1 eV, or by 0.3 for an early metal's d and 0.7 for a metal's p."}, "notes": ["Our DFT code projects the states on free atoms' orbitals, made orthogonal by Löwdin's method, and our own script averages over energy, so counts and shares are approximate.", "A shell's centre is the mean energy of the middle 80% of its filled states, over all its element's atoms, and its marks are the means around their 10% and 90% points. Its count includes its share of the bonds, so a formally empty shell has one too.", "In our tests against measurement (in arXiv:1505.05245 and arXiv:2007.11150), r²SCAN put the d states of Zn and Cd 1.6 to 3.2 eV too high.", "Energies are from the valence-band top, and states are counted down to −12 eV, or −17 for Zn 3d, Al 3p and S 3p. A shell may have gaps between its marks, so its centre is a mean and needn't be a level. Weight in a distant band can pull a mark far out, and the centre too.", "The shares of the highest filled and the lowest empty state are means over any states that are degenerate with them. Those within 0.3 eV can differ, since a flatter band nearby can outweigh that state.", "The remaining notes are on the crystal's structure and ground state.", "r²SCAN puts Cu's and Ag's filled d levels too high, so such a compound's gap is typically 0.6 to 1.1 eV too narrow, and can close."], "caution": "Some of these results are doubtful; see the notes after them.", "structure": {"cell": {"a": 5.343, "c": 10.63}, "sites": [["Cu", "2a", 0, 0, 0], ["Zn", "4d", 0, 0.5, 0.25], ["Al", "2b", 0, 0, 0.5], ["S", "8i", 0.2463, 0.2463, 0.3786]], "relaxed_in": "r²SCAN", "starting_structure": "a calculated one, made by putting other elements into a structure from the Materials Project or the Crystallography Open Database and relaxing it with the learned potential PET-OMat"}, "values": {"filled_shells": {"Cu 3d": {"electrons_per_atom": 9.8, "centre_eV": -1.18, "lower_mark_eV": -3.3, "upper_mark_eV": -0.3}, "Zn 3d": {"electrons_per_atom": 10.0, "centre_eV": -6.99, "lower_mark_eV": -7.2, "upper_mark_eV": -6.0}, "Al 3p": {"electrons_per_atom": 1.6, "centre_eV": null, "lower_mark_eV": null, "upper_mark_eV": -2.6}, "S 3p": {"electrons_per_atom": 5.0, "centre_eV": -3.71, "lower_mark_eV": -6.3, "upper_mark_eV": -1.4}}, "shares_within_0.3_eV_of_the_valence_band_top_percent": {"Cu 3d": 57, "S 3p": 37, "Zn 3d": 1, "Al 3p": 1, "the rest": 4}, "shares_within_0.3_eV_of_the_conduction_band_bottom_percent": {"S 3p": 6, "the rest": 93}, "shares_of_the_highest_filled_state_percent": {"Cu 3d": 48, "S 3p": 47, "Zn 3d": 2, "the rest": 3}, "shares_of_the_lowest_empty_state_percent": {"S 3p": 2, "the rest": 98}}, "ground_state": {"method": "r²SCAN", "program": "our DFT code", "energy_above_hull_meV_per_atom": 1, "magnetic_order": "none"}, "notes_on_the_results": {"notes": ["Part of Al 3p lies far down, among the s bands, which pull its lower mark down to −13.7 eV, and can pull its centre too, which comes out at −7.66 eV, so neither is given as a value.", "The rest of the states lies in shells that aren't named, such as most elements' outer s, or in no orbital, as between the atoms. At the conduction-band bottom it is so large that the named shells are a poor description. Most metals' empty p shells aren't projected on, so their neighbours' counts and shares take in part of that weight."]}, "run_times": {"this_property": ["Our DFT code, r²SCAN single point with density of states (8 atoms, 6×6×6 k-mesh, 12×12×12 k-mesh for the density of states): 11 s on 16 vCPUs (AMD EPYC)."]}}